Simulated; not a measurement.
{"formula": "Y4Ti3GeO14", "space_group": "R-3m", "property": "band gap under pressure", "method": {"name": "r²SCAN, from cells of slightly less and more volume with the shape and atoms relaxed, at 0 K", "program": "dft", "known_error": "In our tests of r²SCAN on nine mostly stiff crystals without moments, the gap's dE/d ln V was on average 1.0 eV from the measured one and its dE/dP 7 meV per GPa, though a soft crystal's error per GPa can be many times that."}, "notes": ["The remaining notes are on the crystal's structure and ground state.", "In a wide-gap oxide of Ti, V, Nb, Ta, Mo or W, the gap in r²SCAN is typically 0 to 15% below the measured edge of absorption, by our tests."], "structure": {"cell": {"a": 7.116, "c": 17.373}, "sites": [["Y", "3a", 0, 0, 0], ["Y", "9d", 0.5, 0, 0.5], ["Ti", "9e", 0.5, 0, 0], ["Ge", "3b", 0, 0, 0.5], ["O", "6c", 0, 0, 0.1255], ["O", "18h", 0.132, 0.868, 0.4435], ["O", "18h", 0.1362, 0.8638, 0.6949]], "relaxed_in": "r²SCAN", "starting_structure": "a guess, made by putting other elements into another crystal's structure, and relaxing or resizing it with learned potentials"}, "values": {"gap_slope_with_pressure_meV_per_GPa": 9.6, "gap_slope_with_log_volume_eV": -1.99, "least_direct_gap_slope_with_log_volume_eV": -1.68, "hydrostatic_bulk_modulus_GPa": 207}, "ground_state": {"method": "r²SCAN", "program": "dft", "energy_above_hull_meV_per_atom": 6, "band_gap_eV": 3.24, "magnetic_order": "none"}, "notes_on_the_results": {"notes": ["With 2% less and more volume (steps of 0.02 in ln V), and the shape and atoms relaxed, the pressure changes by +4.32 and −3.97 GPa, which is a bulk modulus of 207 GPa. Each 1% of volume changes a by 0.34% and c by 0.31%.", "The r²SCAN gap changes by +39 meV when squeezed and by −40 meV when stretched, so dE/d ln V is −1.99 eV and dE/dP is 9.6 meV per GPa.", "The least direct gap changes by +33 meV when squeezed and by −34 meV when stretched, so its dE/d ln V is −1.68 eV and its dE/dP is 8.1 meV per GPa."]}, "run_times": {"this_property": ["r²SCAN relaxation in a fixed cell, 5 runs (22 atoms, 196 k-points): from 8 s (1 step) to 14 s (3 steps) on 16 vCPUs (AMD EPYC), summing to 57 s.", "r²SCAN single point with band energies, 3 runs (22 atoms, 50 k-points, bands at 14 k-points): 22 s each on 4 vCPUs (Intel Xeon), summing to 66 s.", "Together these used 20 vCPU-minutes."]}}